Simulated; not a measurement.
{"material": "amorphous B₀.₈P₀.₂O₁.₇ on monolayer WS₂", "family": "amorphous insulators on monolayer channels", "design": {"channel": "WS2", "host": "B", "guest": "P", "share": 0.2, "nitrogen": 0}, "what": "one periodic stack of amorphous B₀.₈P₀.₂O₁.₇ and monolayer WS₂, with two interfaces", "formula": "W12B40H8O89P10S24", "method": "A stack is periodic, with one perfect trigonal prismatic sheet of 12 formula units between the two faces of a film of the insulator. The film was melted and quenched alone by the learned potential PET-MAD, with every mass set to 25 u, and four hydrogens on each face, which extra anions balance (two H₂O in an oxide). Restraints kept it within 21 Å, the anions apart, and each hydrogen on an anion near its face. That potential, with D3's dispersion, laid the sheet on the film and set the stack's height. Then r²SCAN+rVV10 relaxed its atoms for up to about eight steps at Γ, and r²SCAN at one other k-point lined up the sheet and the film's middle by the potentials at their atoms. The insulator's edges are medians over 6 cells of the glass alone, which PET-MAD quenched and r²SCAN relaxed. They are from PBE0 with 1/ε∞ of exact exchange, in one snapshot of PET-MAD's zero-point and 300 K vibrations. The sheet is cut from the 2H crystal, as r²SCAN+rVV10 relaxes that. Its edges are the free sheet's in HSE06, each moved as spin–orbit coupling moves r²SCAN's. The code is our DFT code, but for the crystal, the spin–orbit shifts and the glass's ε∞, which are VASP's.", "check_against_measurements": {"summary": "This method failed its check, against 20 barriers for holes by photoemission on MoS₂ and WS₂ of one or more layers. A change of insulator was 1.31 eV off (root mean square), where 0.5 was allowed and predicting no change gives 1.28. The values were 1.0 eV off, and the worst, one each of TiO₂ and ZnO, 2.5 eV. Three changes of channel on silica were 0.95 eV off, against 0.57. Six conduction edges by internal photoemission were from 0.4 eV too low to 1.4 eV too high. These figures are from before hydrogen was tethered to the anions in the melt. The channel's gap, which the barrier for electrons subtracts, is unchecked, as are the density, the permittivity and the bonds.", "properties": {}}, "caveats": ["The barriers rest on the dipoles of the film's faces, which the potential and the assumed amount of hydrogen set, and the standard errors leave that out. The potential feels no long-range field, and nothing keeps a film unpolarised. So a stack's barriers are for the film's middle, between faces whose own can differ by 2 eV. An insulator that is grown on a sheet may meet it quite differently, and its screening of the sheet's gap isn't included.", "A stack has a gap if r²SCAN gives it over 0.3 eV at its one k-point. The others are averaged in, and the mean is unsound if they are the majority.", "By our own rule, a cell is partly crystallised if its cations' strongest Bragg peak is over half a perfect crystal's. Glassy ones have 0.15 to 0.4 of it, and some lie between.", "The hybrid's gaps of these glasses can miss those of real films by about 2 eV either way. Silica's is 9.9 eV against a measured 8.9 (Afanas'ev and Stesmans, 2000).", "The quick quench leaves defects in some films, such as molecules of water, or silicon with under four anions."], "this_stack": {"electron_barrier_ev": 2.72, "hole_barrier_ev": 5.193, "r2scan_gap_at_one_k_point_ev": 2.496}, "mean_of_all_stacks": {"electron_barrier_ev": 3.756, "hole_barrier_ev": 4.152, "percent_with_a_gap": 62.5}, "partly_crystallised": false, "strongest_bragg_peak_of_the_cations": 0.286, "closest_pair_across_without_hydrogen": {"atoms": "S–O", "angstrom": 3.01}, "hydrogens_on_no_anion": 0, "oxygens_with_two_or_more_hydrogens": 0, "quench_ps": 14.4, "structure_from_learned_potential": {"lattice_angstrom": [[10.97, 0.0, 0.0], [-5.485, 9.5, 0.0], [0.0, 0.0, 27.751]], "sites_fractional": [["W", 0.1807, 0.687, 0.0567], ["S", 0.8469, 0.3546, 0.0004], ["S", 0.8462, 0.3533, 0.1132], ["W", 0.3466, 0.0205, 0.0565], ["S", 0.013, 0.6863, 0.0011], ["S", 0.0135, 0.6872, 0.1129], ["W", 0.1797, 0.1869, 0.0569], ["S", 0.846, 0.8526, 0.0008], ["S", 0.8457, 0.8539, 0.113], ["W", 0.3465, 0.52, 0.0566], ["S", 0.0128, 0.187, 0.0008], ["S", 0.0125, 0.1867, 0.1131], ["W", 0.5129, 0.8536, 0.0563], ["S", 0.1792, 0.5197, 0.0003], ["S", 0.1805, 0.5203, 0.1128], ["W", 0.5122, 0.3528, 0.0574], ["S", 0.179, 0.02, 0.0006], ["S", 0.1798, 0.0204, 0.1131], ["W", 0.6786, 0.686, 0.0571], ["S", 0.3465, 0.353, 0.0007], ["S", 0.3454, 0.3535, 0.1134], ["W", 0.8459, 0.0204, 0.0566], ["S", 0.5134, 0.6865, 0.0002], ["S", 0.5123, 0.6874, 0.1128], ["W", 0.6796, 0.1873, 0.0564], ["S", 0.346, 0.8531, 0.0], ["S", 0.3474, 0.8547, 0.1125], ["W", 0.8457, 0.5192, 0.0571], ["S", 0.5129, 0.1877, 0.0002], ["S", 0.513, 0.1862, 0.1132], ["W", 0.0132, 0.8536, 0.057], ["S", 0.6785, 0.5193, 0.0015], ["S", 0.6797, 0.5204, 0.1137], ["W", 0.0126, 0.3535, 0.0569], ["S", 0.6801, 0.0203, 1.0], ["S", 0.6795, 0.0209, 0.1122], ["O", 0.2779, 0.2203, 0.2648], ["O", 0.474, 0.6894, 0.2687], ["B", 0.1476, 0.0382, 0.7402], ["O", 0.2998, 0.5025, 0.7185], ["B", 0.4682, 0.2341, 0.7288], ["O", 0.6771, 0.105, 0.7943], ["B", 0.876, 0.5401, 0.8711], ["B", 0.7204, 0.6569, 0.3398], ["O", 0.6547, 0.5881, 0.382], ["O", 0.7619, 0.4376, 0.2579], ["O", 0.8036, 0.1852, 0.3911], ["O", 0.7906, 0.3404, 0.4491], ["B", 0.8587, 0.4849, 0.6449], ["O", 0.3592, 0.7249, 0.3775], ["P", 0.3364, 0.0537, 0.8026], ["O", 0.7865, 0.5325, 0.7459], ["O", 0.0509, 0.7228, 0.5438], ["B", 0.2087, 0.6171, 0.2302], ["P", 0.774, 0.1696, 0.2825], ["B", 0.3388, 0.5013, 0.7645], ["O", 0.2431, 0.4741, 0.567], ["O", 0.2399, 0.1106, 0.6381], ["O", 0.3336, 0.6756, 0.6186], ["O", 0.368, 0.6629, 0.8642], ["O", 0.908, 0.2895, 0.8136], ["O", 0.478, 0.9146, 0.2795], ["O", 0.2277, 0.5291, 0.2601], ["P", 0.013, 0.404, 0.8474], ["B", 0.4492, 0.763, 0.5907], ["B", 0.1269, 0.6797, 0.5185], ["B", 0.6588, 0.466, 0.2731], ["O", 0.3862, 0.0547, 0.3095], ["O", 0.6073, 0.6757, 0.8563], ["O", 0.0572, 0.9215, 0.3794], ["B", 0.8139, 0.0782, 0.3688], ["O", 0.4425, 0.9812, 0.383], ["P", 0.1071, 0.2347, 0.4943], ["O", 0.5977, 0.6312, 0.4685], ["O", 0.411, 0.9603, 0.7936], ["O", 0.8684, 0.5804, 0.8251], ["B", 0.7809, 0.2607, 0.7852], ["B", 0.8563, 0.1744, 0.5215], ["O", 0.3803, 0.4539, 0.2914], ["O", 0.3243, 0.744, 0.2155], ["O", 0.2498, 0.2946, 0.5228], ["O", 0.078, 0.577, 0.2141], ["O", 0.8157, 0.7981, 0.3402], ["B", 0.1076, 0.0438, 0.6567], ["O", 0.6244, 0.1329, 0.6229], ["B", 0.5001, 0.0125, 0.6143], ["O", 0.1967, 0.9756, 0.7738], ["B", 0.3448, 0.0857, 0.6521], ["B", 0.7977, 0.7689, 0.5922], ["O", 0.4341, 0.1979, 0.7779], ["B", 0.3189, 0.4154, 0.5499], ["B", 0.162, 0.5054, 0.4805], ["O", 0.5356, 0.0219, 0.8734], ["O", 0.6346, 0.1593, 0.296], ["O", 0.0503, 0.3682, 0.721], ["O", 0.0803, 0.1189, 0.4629], ["O", 0.7625, 0.1663, 0.5548], ["B", 0.7888, 0.4834, 0.7909], ["B", 0.3409, 0.7437, 0.4779], ["B", 0.8089, 0.4589, 0.4283], ["O", 0.765, 0.541, 0.4525], ["O", 0.1758, 0.1735, 0.7468], ["O", 0.0075, 0.0584, 0.6353], ["O", 0.9159, 0.4131, 0.6655], ["O", 0.0851, 0.968, 0.6998], ["O", 0.9343, 0.4554, 0.8824], ["O", 0.5665, 0.8597, 0.8167], ["O", 0.1715, 0.4449, 0.6467], ["O", 0.8898, 0.0194, 0.3875], ["B", 0.1125, 0.2339, 0.8715], ["O", 0.1009, 0.1794, 0.8257], ["B", 0.74, 0.1337, 0.6025], ["O", 0.2868, 0.3853, 0.7932], ["O", 0.8241, 0.1039, 0.6299], ["B", 0.982, 0.5545, 0.3563], ["O", 0.5553, 0.3698, 0.7187], ["B", 0.1859, 0.2475, 0.7879], ["O", 0.8187, 0.1516, 0.4742], ["O", 0.8144, 0.0854, 0.3174], ["O", 0.743, 0.4861, 0.663], ["O", 0.063, 0.3246, 0.883], ["O", 0.4582, 0.8501, 0.4546], ["B", 0.8058, 0.2259, 0.4377], ["B", 0.5528, 0.613, 0.5625], ["O", 0.7232, 0.3438, 0.8027], ["O", 0.9892, 0.2013, 0.5346], ["O", 0.1702, 0.1958, 0.907], ["O", 0.2966, 0.606, 0.4683], ["O", 0.6883, 0.6497, 0.5732], ["O", 0.6243, 0.903, 0.3833], ["O", 0.3232, 0.0676, 0.8551], ["B", 0.4896, 0.0591, 0.2761], ["O", 0.4462, 0.6274, 0.7822], ["O", 0.2643, 0.7799, 0.5071], ["O", 0.9223, 0.5531, 0.603], ["O", 0.111, 0.5984, 0.3768], ["O", 0.4727, 0.0887, 0.228], ["O", 0.5068, 0.9045, 0.5927], ["B", 0.2521, 0.5335, 0.6115], ["P", 0.9134, 0.8916, 0.3838], ["B", 0.3505, 0.9572, 0.3439], ["O", 0.8284, 0.5836, 0.9083], ["O", 0.8629, 0.4995, 0.383], ["P", 0.4749, 0.8149, 0.2406], ["O", 0.9224, 0.7727, 0.5987], ["O", 0.5925, 0.8791, 0.2058], ["B", 0.8734, 0.4469, 0.2823], ["B", 0.9207, 0.3496, 0.7072], ["O", 0.5123, 0.7129, 0.561], ["B", 0.9599, 0.6782, 0.5818], ["B", 0.1724, 0.4396, 0.6953], ["O", 0.9679, 0.5616, 0.3077], ["O", 0.1166, 0.3684, 0.4678], ["B", 0.8718, 0.0119, 0.6233], ["B", 0.3933, 0.3455, 0.2722], ["O", 0.4586, 0.4718, 0.5579], ["O", 0.8893, 0.3281, 0.286], ["B", 0.2321, 0.7155, 0.3639], ["O", 0.7823, 0.8812, 0.6051], ["P", 0.4823, 0.868, 0.3989], ["O", 0.0729, 0.5436, 0.5018], ["O", 0.8052, 0.2761, 0.7346], ["O", 0.2338, 0.8247, 0.3406], ["O", 0.7822, 0.1229, 0.2312], ["B", 0.6962, 0.4596, 0.7093], ["B", 0.3587, 0.5548, 0.274], ["O", 0.5257, 0.3683, 0.2596], ["P", 0.4974, 0.6933, 0.8336], ["O", 0.6913, 0.5849, 0.2981], ["O", 0.1346, 0.5255, 0.8237], ["O", 0.407, 0.1277, 0.6968], ["O", 0.8345, 0.7938, 0.43], ["P", 0.7045, 0.6387, 0.4359], ["P", 0.5532, 0.9918, 0.8201], ["O", 0.3747, 0.0047, 0.6237], ["H", 0.7068, 0.0232, 0.2205], ["H", 0.5166, 0.1887, 0.2228], ["H", 0.0723, 0.6415, 0.1917], ["H", 0.2981, 0.1448, 0.26], ["H", 0.4575, 0.0429, 0.8772], ["H", 0.7774, 0.6291, 0.897], ["H", 0.2698, 0.6086, 0.8478], ["H", 0.2104, 0.1405, 0.8949]]}, "structure_after_r2scan": {"lattice_angstrom": [[10.97, 0.0, 0.0], [-5.485, 9.5, 0.0], [0.0, 0.0, 27.751]], "sites_fractional": [["W", 0.1929, 0.7249, 0.0624], ["S", 0.8593, 0.3913, 0.006], ["S", 0.8586, 0.3903, 0.1193], ["W", 0.3593, 0.0579, 0.0626], ["S", 0.0256, 0.7244, 0.0062], ["S", 0.0263, 0.7248, 0.1191], ["W", 0.1926, 0.2247, 0.0628], ["S", 0.8594, 0.8909, 0.0061], ["S", 0.8591, 0.8914, 0.1192], ["W", 0.3596, 0.5577, 0.0624], ["S", 0.0261, 0.2247, 0.0062], ["S", 0.0256, 0.2244, 0.1194], ["W", 0.5258, 0.8908, 0.0622], ["S", 0.1924, 0.5575, 0.006], ["S", 0.193, 0.558, 0.1188], ["W", 0.5259, 0.3911, 0.0632], ["S", 0.1925, 0.058, 0.0063], ["S", 0.193, 0.0579, 0.1194], ["W", 0.6925, 0.7244, 0.0627], ["S", 0.3602, 0.3912, 0.0065], ["S", 0.3591, 0.3915, 0.1196], ["W", 0.8595, 0.058, 0.0625], ["S", 0.5261, 0.724, 0.0057], ["S", 0.5256, 0.724, 0.1188], ["W", 0.6928, 0.2246, 0.0625], ["S", 0.3592, 0.8914, 0.0057], ["S", 0.3597, 0.8916, 0.1186], ["W", 0.859, 0.5574, 0.0628], ["S", 0.5259, 0.2251, 0.0061], ["S", 0.5262, 0.2239, 0.1195], ["W", 0.026, 0.8914, 0.0627], ["S", 0.6916, 0.5571, 0.0067], ["S", 0.6929, 0.5582, 0.1196], ["W", 0.0254, 0.3908, 0.0627], ["S", 0.693, 0.058, 0.0058], ["S", 0.6924, 0.0575, 0.1185], ["O", 0.2652, 0.224, 0.2427], ["O", 0.4292, 0.6871, 0.2689], ["B", 0.1712, 0.0383, 0.7515], ["O", 0.3329, 0.5048, 0.719], ["B", 0.474, 0.2004, 0.7148], ["O", 0.7175, 0.0972, 0.7872], ["B", 0.8656, 0.5297, 0.8685], ["B", 0.7148, 0.6464, 0.3321], ["O", 0.6709, 0.5698, 0.3748], ["O", 0.7438, 0.4262, 0.2566], ["O", 0.7645, 0.156, 0.3935], ["O", 0.7682, 0.3233, 0.4485], ["B", 0.8991, 0.4863, 0.6434], ["O", 0.366, 0.7205, 0.3723], ["P", 0.3889, 0.0799, 0.8031], ["O", 0.7388, 0.4909, 0.7459], ["O", 0.0497, 0.7141, 0.5373], ["B", 0.1663, 0.6064, 0.2289], ["P", 0.7297, 0.1546, 0.2856], ["B", 0.3633, 0.5104, 0.7666], ["O", 0.243, 0.4536, 0.5632], ["O", 0.1749, 0.0099, 0.6393], ["O", 0.3522, 0.6562, 0.6142], ["O", 0.3736, 0.6885, 0.8631], ["O", 0.9362, 0.2942, 0.8111], ["O", 0.4374, 0.9087, 0.2875], ["O", 0.2002, 0.5085, 0.244], ["P", 0.0295, 0.4157, 0.8453], ["B", 0.4515, 0.7464, 0.5815], ["B", 0.1245, 0.6638, 0.5148], ["B", 0.641, 0.4605, 0.2649], ["O", 0.3525, 0.0474, 0.3233], ["O", 0.592, 0.6568, 0.8634], ["O", 0.048, 0.9294, 0.3685], ["B", 0.7585, 0.0376, 0.3698], ["O", 0.4333, 0.9705, 0.3907], ["P", 0.0895, 0.215, 0.4894], ["O", 0.5941, 0.6219, 0.4568], ["O", 0.452, 0.9746, 0.798], ["O", 0.8366, 0.5575, 0.8229], ["B", 0.8101, 0.2569, 0.7821], ["B", 0.8472, 0.1617, 0.5228], ["O", 0.368, 0.4528, 0.2759], ["O", 0.27, 0.7472, 0.224], ["O", 0.24, 0.2801, 0.5129], ["O", 0.0296, 0.5658, 0.2214], ["O", 0.7993, 0.7897, 0.3335], ["B", 0.069, 0.9808, 0.6714], ["O", 0.6117, 0.0969, 0.6256], ["B", 0.4884, 0.9859, 0.6099], ["O", 0.2361, 0.9892, 0.784], ["B", 0.305, 0.0276, 0.649], ["B", 0.7904, 0.7492, 0.584], ["O", 0.4732, 0.1977, 0.7652], ["B", 0.3155, 0.4004, 0.5397], ["B", 0.1454, 0.483, 0.4749], ["O", 0.6076, 0.0643, 0.8717], ["O", 0.5956, 0.1565, 0.3], ["O", 0.0842, 0.3671, 0.7196], ["O", 0.0541, 0.0923, 0.4604], ["O", 0.7601, 0.1542, 0.5589], ["B", 0.7681, 0.4541, 0.7895], ["B", 0.3363, 0.7162, 0.4751], ["B", 0.8236, 0.4564, 0.4329], ["O", 0.7689, 0.5379, 0.4506], ["O", 0.2038, 0.1762, 0.7536], ["O", 0.9523, 0.9822, 0.6588], ["O", 0.9558, 0.4099, 0.6611], ["O", 0.0832, 0.9481, 0.7186], ["O", 0.9387, 0.4576, 0.8773], ["O", 0.5985, 0.8667, 0.8237], ["O", 0.2108, 0.4248, 0.6459], ["O", 0.8681, 0.0074, 0.3816], ["B", 0.1449, 0.2636, 0.8751], ["O", 0.1296, 0.1955, 0.8315], ["B", 0.7323, 0.1076, 0.6051], ["O", 0.3121, 0.3967, 0.7959], ["O", 0.816, 0.0747, 0.6317], ["B", 0.9889, 0.5373, 0.3585], ["O", 0.573, 0.313, 0.691], ["B", 0.2129, 0.2566, 0.7929], ["O", 0.801, 0.1388, 0.4766], ["O", 0.7565, 0.0561, 0.3172], ["O", 0.7892, 0.4913, 0.6635], ["O", 0.0856, 0.3478, 0.883], ["O", 0.4586, 0.8205, 0.4535], ["B", 0.7801, 0.2056, 0.4387], ["B", 0.5512, 0.6014, 0.5473], ["O", 0.7345, 0.32, 0.8009], ["O", 0.9831, 0.1904, 0.5329], ["O", 0.2156, 0.2469, 0.9114], ["O", 0.2809, 0.5791, 0.4615], ["O", 0.6857, 0.6376, 0.5598], ["O", 0.621, 0.9009, 0.3828], ["O", 0.4054, 0.1327, 0.8526], ["B", 0.4465, 0.0544, 0.2856], ["O", 0.4582, 0.6413, 0.7848], ["O", 0.2656, 0.7561, 0.5057], ["O", 0.9637, 0.5611, 0.6026], ["O", 0.1269, 0.5693, 0.3526], ["O", 0.4112, 0.0796, 0.2392], ["O", 0.4988, 0.886, 0.5836], ["B", 0.2705, 0.5135, 0.6085], ["P", 0.9016, 0.8881, 0.3755], ["B", 0.3269, 0.9486, 0.3556], ["O", 0.8243, 0.5722, 0.9074], ["O", 0.9401, 0.5176, 0.4041], ["P", 0.4251, 0.8147, 0.2448], ["O", 0.9109, 0.7481, 0.594], ["O", 0.5349, 0.885, 0.2077], ["B", 0.8385, 0.4275, 0.288], ["B", 0.9568, 0.3509, 0.7047], ["O", 0.5075, 0.6998, 0.5472], ["B", 0.9687, 0.6705, 0.5779], ["B", 0.2084, 0.4332, 0.6948], ["O", 0.9071, 0.5322, 0.3207], ["O", 0.0934, 0.345, 0.4623], ["B", 0.8509, 0.9721, 0.6286], ["B", 0.379, 0.3461, 0.2545], ["O", 0.4574, 0.4601, 0.5421], ["O", 0.8535, 0.3089, 0.2931], ["B", 0.2338, 0.7012, 0.3593], ["O", 0.7733, 0.859, 0.5991], ["P", 0.4753, 0.857, 0.3991], ["O", 0.064, 0.5265, 0.4986], ["O", 0.8396, 0.2873, 0.7317], ["O", 0.2142, 0.813, 0.3551], ["O", 0.7337, 0.1195, 0.2326], ["B", 0.7023, 0.4276, 0.702], ["B", 0.3296, 0.5452, 0.2626], ["O", 0.5138, 0.3701, 0.2454], ["P", 0.5028, 0.6983, 0.8379], ["O", 0.6691, 0.5788, 0.29], ["O", 0.1463, 0.5401, 0.8208], ["O", 0.3683, 0.0881, 0.6923], ["O", 0.8363, 0.7843, 0.4221], ["P", 0.709, 0.6288, 0.4283], ["P", 0.5987, 0.0058, 0.8205], ["O", 0.3603, 0.9745, 0.6176], ["H", 0.6554, 0.0223, 0.2205], ["H", 0.4874, 0.1603, 0.2236], ["H", 0.0152, 0.6406, 0.2097], ["H", 0.2901, 0.152, 0.2351], ["H", 0.5451, 0.1043, 0.8767], ["H", 0.766, 0.6122, 0.8989], ["H", 0.2763, 0.6289, 0.8461], ["H", 0.2607, 0.1939, 0.9022]]}, "definitions": "The barrier for holes is the channel's valence edge less the insulator's, and that for electrons is the insulator's conduction edge less the channel's. By our own rule, the glass's valence edge passes over one filled level for every 20 anions, which in oxides usually puts it 0.2 to 0.7 eV under the highest, and with nitrogen can put it further. Its conduction edge passes over up to as many empty levels that are spread over fewer than ten atoms.", "run_times": ["r²SCAN and HSE06 on the channel in our DFT code, 2 runs (3 to 12 atoms): 22 to 28 s each on 16 vCPUs (AMD EPYC, Intel Xeon).", "melt, quench and vibrations of the glass with PET-MAD, 6 runs (124 atoms): 1,064 to 1,942 s each on 4 vCPUs (Intel Xeon).", "r²SCAN relaxation of the glass in our DFT code, 6 runs (124 atoms): 402 to 714 s each on 16 vCPUs (AMD EPYC).", "levels of the glass in our DFT code, once with HSE06 and twice with dielectric-dependent PBE0, 6 runs (124 atoms): 261 to 465 s each on 16 vCPUs (AMD EPYC, Intel Xeon).", "melt and quench of the film with PET-MAD, 16 runs (147 atoms): 931 to 3,254 s each on 4 vCPUs (AMD EPYC, Intel Xeon).", "relaxation of the sheet on the film with PET-MAD and D3, 16 runs (183 atoms): 341 to 824 s each on 4 vCPUs (AMD EPYC, Intel Xeon).", "r²SCAN+rVV10 relaxation of the stack in our DFT code, 16 runs (183 atoms): 63 to 159 s each on 16 vCPUs (AMD EPYC)."]}